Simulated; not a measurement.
{"material": "amorphous SiO₂/largely crystalline HfO₂ with an oxide layer of 50% Eu and 50% Rb", "family": "dipole layers between amorphous silica and largely crystalline hafnia", "design": {"dopant": "Eu", "codopant": "Rb", "share": 50}, "added_cations_1e14_per_cm2": {"Eu": 3.63, "Rb": 3.63}, "method": "Learned potentials made this structure. NEP89 quenched the two films, and PET-MAD relaxed them, and then, with every mass set to 25 u, melted the middle of the stack at 5000 K, held it at 3200 K for 4.5 ps, cooled it to 1400 K in 9 ps and then to 100 K, and relaxed it. r²SCAN in VASP at 420 eV (PAW, Γ point, dipole correction) then relaxed it for up to 12 steps, towards 0.12 eV/Å. Atoms tagged 0 stayed where the potentials put them, and those tagged 2 moved as one body. A threshold shift is the vacuum step of a blank, which is the same stack with a layer of HfO₂, less this stack's. The learned potential is poor for open 4f shells, so it melted Y in place of Eu, and only the DFT relaxation tells the two apart. There Eu is trivalent, with its 4f electrons held in the core, so their levels are left out of the gap. Our DFT code has no PAW file of Eu, Gd or Yb with 4f in the core, so VASP calculated these cells. The undoped ones are our DFT code's.", "check_against_measurements": "This method missed its check: for six elements, differences between mean shifts were 0.32 V off, where 0.25 was allowed and predicting no change gives 0.44. That supports a large change's direction, and not its size. The other quantities are unchecked. No measured shift was compared for Eu. No measured shift was compared for Rb.", "limits": "There is no silicon channel, gate metal or fixed charge, and the layer was put at the interface by hand. The potentials have no explicit long-range electrostatics. PET-MAD's energies favour large dipoles more than r²SCAN's do, so it probably exaggerates differences between layers. The slab's free faces can set its gap. The melt's height is fixed by an assumed volume for each oxide, which the added thickness mostly repeats.", "note": "This is one small glass. Its step scatters from glass to glass by 0.6 to 1.2 V, depending on the layer, so only the mean of many is a prediction. A state's shares are of its weight inside VASP's PAW spheres, and another division would give other shares.", "zero_of_the_shifts": "The blank only adds HfO₂ to HfO₂, which should shift nothing, yet its vacuum step lies 0.26 ± 0.05 V from that of the stack with no layer, for an unknown cause. So the zero of these shifts is unsure by about that much, and those from the blank were mostly more negative than the measured ones.", "threshold_shift_of_all_cells_V": {"mean": -1.35, "standard_error": 0.097, "cells": 124, "mean_from_the_stack_with_no_layer": -1.085}, "r2SCAN": {"vacuum_step_hafnia_less_silica_eV": -1.212, "slab_gap_eV": 3.768, "highest_filled_state_shares": {"O": 0.9, "Si": 0.0, "Hf": 0.06, "Eu": 0.03, "Rb": 0.01}, "lowest_empty_state_shares": {"O": 0.14, "Si": 0.0, "Hf": 0.85, "Eu": 0.0, "Rb": 0.0}, "threshold_shift_V": -0.484, "largest_force_left_eV_per_angstrom": 0.086, "dopants": {"Eu": {"effective_coordination_number": 5.87, "oxygen_bond_angstrom": 2.312, "share_of_its_oxygens_on_Si": 0.17, "share_of_its_oxygens_on_Hf": 0.87}, "Rb": {"effective_coordination_number": 6.36, "oxygen_bond_angstrom": 2.987, "share_of_its_oxygens_on_Si": 0.62, "share_of_its_oxygens_on_Hf": 0.43}}, "Si_O_Si_bridges": 45, "oxygens_on_one_Si": 6, "O_O_bonds": 0}, "structure_from_the_learned_potentials": {"cell_angstrom": [10.5, 10.5, 29.0], "elements": "O O O O O Si Si O O O O O O O Si O O Si O O O Si Si Si Si O O Si O O O Si O Si O O O O O O O Si O O O Si O Si O O Si Si O O Si O Si O O Si Si O O O Si O Si O O Si O Si O O O O Hf Hf O Hf Hf O O O O O O O O Hf O O Hf Hf O Hf O Hf Hf O O O Hf O Hf Hf O Hf O Hf O O O O Hf O Hf Hf O Hf O Hf O Hf O O O O O O O O O O O O O O O Hf Hf Hf O O O Eu Eu O O O O Rb O Rb O Eu Rb Rb Eu O", "tags": "0001000011000001111000010111010011111001001001101011111011010011100111102112122122111112222121222111112112221121221212221112111222121122212121121111111111111111", "positions_angstrom": [[8.595, 2.858, 5.078], [7.49, 2.323, 7.388], [4.572, 2.184, 7.673], [4.626, 6.229, 12.062], [8.938, 7.068, 8.33], [7.246, 3.088, 5.979], [4.482, 1.883, 6.083], [7.182, 4.684, 6.262], [7.806, 3.322, 11.652], [4.646, 10.461, 9.4], [0.291, 10.341, 7.743], [3.583, 8.041, 5.626], [9.866, 8.601, 6.036], [5.073, 6.066, 6.19], [10.054, 2.414, 5.68], [10.165, 4.718, 11.367], [2.009, 6.398, 11.548], [4.73, 1.595, 9.234], [3.632, 2.136, 10.347], [5.875, 2.416, 5.399], [7.478, 7.368, 6.228], [3.532, 6.531, 6.23], [8.811, 2.454, 8.31], [1.19, 9.257, 14.197], [6.568, 6.095, 6.765], [8.882, 3.72, 9.261], [2.332, 9.637, 10.525], [3.774, 1.96, 11.992], [2.935, 6.519, 7.751], [3.441, 5.151, 9.829], [10.207, 0.818, 5.342], [3.209, 9.513, 6.214], [5.33, 2.441, 12.336], [9.039, 8.516, 11.134], [1.033, 10.386, 12.862], [3.738, 0.316, 12.334], [8.989, 1.148, 9.221], [2.65, 5.409, 5.416], [6.499, 6.269, 8.386], [6.178, 2.055, 9.875], [4.184, 0.282, 5.838], [2.167, 3.931, 5.958], [0.914, 5.762, 9.337], [8.343, 9.506, 7.855], [10.048, 2.59, 7.29], [7.695, 6.765, 9.384], [7.35, 0.797, 11.941], [9.527, 10.202, 8.752], [7.857, 5.639, 10.516], [0.786, 3.398, 5.254], [3.599, 6.41, 10.91], [2.435, 9.85, 12.137], [9.864, 9.48, 10.134], [3.927, 7.8, 9.997], [0.556, 6.047, 10.911], [2.064, 4.099, 7.592], [3.516, 9.261, 9.409], [2.529, 8.654, 13.307], [1.741, 9.798, 5.618], [8.723, 4.31, 10.734], [8.673, 8.107, 7.06], [3.147, 9.31, 7.816], [10.047, 7.261, 11.31], [1.61, 10.274, 15.4], [8.153, 0.148, 13.206], [3.262, 2.797, 5.553], [2.335, 5.307, 8.663], [7.644, 8.082, 10.361], [7.672, 0.756, 18.059], [6.666, 2.157, 11.427], [8.635, 9.2, 12.551], [0.245, 10.005, 6.152], [4.012, 2.734, 23.855], [7.736, 9.723, 20.162], [1.643, 5.77, 16.568], [1.571, 2.734, 23.916], [6.38, 9.734, 18.682], [2.72, 4.483, 23.49], [9.22, 7.983, 21.901], [8.392, 1.08, 15.957], [0.132, 6.232, 22.391], [9.261, 9.738, 23.852], [5.256, 6.222, 20.267], [5.206, 8.192, 18.06], [4.932, 9.833, 20.217], [10.278, 9.698, 20.119], [0.542, 4.085, 14.208], [9.26, 2.738, 23.854], [6.819, 2.735, 23.909], [2.719, 0.983, 23.489], [6.5, 0.986, 22.091], [2.791, 5.816, 19.393], [7.966, 4.485, 23.483], [4.256, 4.531, 19.764], [1.571, 9.732, 23.914], [0.134, 2.735, 22.385], [9.223, 0.991, 21.898], [9.25, 4.522, 19.798], [3.867, 1.155, 19.779], [5.124, 0.973, 18.191], [8.014, 2.958, 19.358], [9.311, 1.076, 13.854], [2.719, 7.982, 23.491], [7.189, 0.015, 14.509], [1.204, 6.425, 18.33], [5.382, 6.236, 22.381], [6.496, 4.486, 22.092], [7.967, 7.984, 23.483], [7.781, 8.325, 18.06], [0.193, 4.416, 16.071], [3.972, 0.986, 21.904], [0.17, 4.384, 18.346], [6.82, 6.236, 23.907], [4.013, 9.738, 23.861], [9.029, 8.003, 19.703], [3.971, 7.989, 21.904], [9.052, 0.919, 19.748], [7.969, 0.986, 23.481], [1.248, 0.984, 22.1], [0.135, 9.733, 22.385], [9.358, 9.86, 16.34], [6.425, 2.582, 18.16], [10.413, 2.639, 20.29], [5.382, 2.735, 22.382], [5.471, 4.414, 18.095], [1.627, 2.761, 16.547], [10.263, 1.116, 18.187], [1.246, 4.486, 22.104], [1.573, 6.233, 23.922], [4.015, 6.236, 23.858], [2.154, 8.201, 18.378], [6.82, 9.736, 23.909], [9.575, 2.634, 15.93], [10.45, 6.336, 20.224], [9.217, 4.491, 21.899], [3.969, 4.489, 21.901], [9.261, 6.234, 23.863], [6.797, 2.44, 16.253], [1.248, 7.979, 22.103], [1.216, 2.493, 18.46], [5.381, 9.736, 22.386], [9.009, 7.827, 16.097], [5.291, 2.69, 20.223], [6.498, 7.986, 22.092], [8.044, 6.05, 19.334], [6.529, 6.508, 17.72], [3.804, 7.858, 19.683], [0.1, 8.177, 14.644], [2.85, 2.99, 19.563], [2.282, 0.639, 18.729], [7.152, 7.241, 15.719], [5.703, 8.249, 13.435], [2.704, 2.56, 12.995], [2.912, 5.459, 14.062], [10.17, 7.807, 17.937], [0.856, 1.987, 14.287], [7.585, 4.505, 14.312], [4.404, 1.099, 15.326], [0.86, 9.787, 17.56], [9.294, 5.818, 16.22]]}, "structure_after_r2SCAN": {"cell_angstrom": [10.5, 10.5, 29.0], "elements": "O O O O O Si Si O O O O O O O Si O O Si O O O Si Si Si Si O O Si O O O Si O Si O O O O O O O Si O O O Si O Si O O Si Si O O Si O Si O O Si Si O O O Si O Si O O Si O Si O O O O Hf Hf O Hf Hf O O O O O O O O Hf O O Hf Hf O Hf O Hf Hf O O O Hf O Hf Hf O Hf O Hf O O O O Hf O Hf Hf O Hf O Hf O Hf O O O O O O O O O O O O O O O Hf Hf Hf O O O Eu Eu O O O O Rb O Rb O Eu Rb Rb Eu O", "tags": "0001000011000001111000010111010011111001001001101011111011010011100111102112122122111112222121222111112112221121221212221112111222121122212121121111111111111111", "positions_angstrom": [[8.595, 2.858, 5.078], [7.49, 2.323, 7.388], [4.572, 2.184, 7.673], [4.752, 6.206, 11.973], [8.938, 7.068, 8.33], [7.246, 3.088, 5.979], [4.482, 1.883, 6.083], [7.182, 4.684, 6.262], [7.914, 3.29, 11.591], [4.753, 10.459, 9.343], [0.291, 10.341, 7.743], [3.583, 8.041, 5.626], [9.866, 8.601, 6.036], [5.073, 6.066, 6.19], [10.054, 2.414, 5.68], [10.235, 4.707, 11.322], [2.094, 6.413, 11.531], [4.805, 1.597, 9.19], [3.711, 2.185, 10.262], [5.875, 2.416, 5.399], [7.478, 7.368, 6.228], [3.532, 6.531, 6.23], [8.811, 2.454, 8.31], [1.379, 9.364, 14.023], [6.568, 6.095, 6.765], [8.895, 3.76, 9.202], [2.41, 9.725, 10.411], [3.882, 2.071, 11.892], [2.935, 6.519, 7.751], [3.471, 5.152, 9.801], [10.207, 0.818, 5.342], [3.209, 9.513, 6.214], [5.438, 2.508, 12.257], [9.102, 8.504, 11.123], [1.13, 10.463, 12.698], [3.824, 0.437, 12.238], [8.999, 1.152, 9.228], [2.65, 5.409, 5.416], [6.499, 6.269, 8.386], [6.254, 2.085, 9.797], [4.184, 0.282, 5.838], [2.167, 3.931, 5.958], [0.938, 5.8, 9.34], [8.343, 9.506, 7.855], [10.048, 2.59, 7.29], [7.702, 6.759, 9.388], [7.375, 0.76, 11.804], [9.527, 10.202, 8.752], [7.898, 5.638, 10.522], [0.786, 3.398, 5.254], [3.671, 6.412, 10.871], [2.541, 9.957, 11.999], [9.91, 9.454, 10.105], [3.995, 7.826, 9.989], [0.627, 6.055, 10.93], [2.064, 4.099, 7.592], [3.601, 9.276, 9.364], [2.688, 8.748, 13.129], [1.741, 9.798, 5.618], [8.795, 4.319, 10.689], [8.673, 8.107, 7.06], [3.147, 9.31, 7.816], [10.102, 7.253, 11.34], [1.864, 10.405, 15.169], [8.236, 0.217, 13.08], [3.262, 2.797, 5.553], [2.335, 5.307, 8.663], [7.683, 8.074, 10.381], [7.964, 0.964, 17.79], [6.75, 2.168, 11.342], [8.728, 9.239, 12.521], [0.245, 10.005, 6.152], [4.355, 2.919, 23.526], [8.075, 9.902, 19.841], [1.691, 6.003, 16.221], [1.913, 2.918, 23.586], [6.703, 9.911, 18.374], [3.062, 4.668, 23.161], [9.562, 8.167, 21.572], [8.563, 1.261, 15.706], [0.474, 6.417, 22.062], [9.603, 9.922, 23.522], [5.578, 6.373, 19.949], [5.555, 8.387, 17.725], [5.294, 10.033, 19.908], [10.612, 9.895, 19.797], [0.594, 4.353, 13.988], [9.602, 2.922, 23.524], [7.161, 2.92, 23.579], [3.061, 1.167, 23.16], [6.842, 1.17, 21.761], [3.125, 5.937, 18.966], [8.308, 4.669, 23.153], [4.568, 4.702, 19.447], [1.913, 9.916, 23.585], [0.476, 2.919, 22.056], [9.565, 1.176, 21.568], [9.55, 4.71, 19.508], [4.189, 1.339, 19.468], [5.427, 1.138, 17.89], [8.329, 3.168, 19.05], [9.382, 1.22, 13.619], [3.062, 8.166, 23.162], [7.292, 0.141, 14.398], [1.475, 6.591, 18.038], [5.724, 6.42, 22.052], [6.838, 4.67, 21.762], [8.309, 8.168, 23.154], [8.102, 8.502, 17.756], [0.242, 4.639, 15.852], [4.314, 1.17, 21.574], [0.462, 4.556, 18.074], [7.162, 6.42, 23.578], [4.355, 9.922, 23.532], [9.333, 8.177, 19.41], [4.313, 8.174, 21.575], [9.373, 1.111, 19.451], [8.311, 1.17, 23.152], [1.59, 1.168, 21.77], [0.477, 9.917, 22.055], [9.568, 10.051, 16.064], [6.712, 2.754, 17.896], [10.742, 2.835, 19.986], [5.724, 2.919, 22.053], [5.759, 4.558, 17.785], [1.799, 3.002, 16.246], [10.552, 1.345, 17.905], [1.588, 4.67, 21.775], [1.915, 6.417, 23.592], [4.358, 6.42, 23.528], [2.453, 8.322, 18.011], [7.163, 9.92, 23.58], [9.743, 2.808, 15.69], [10.8, 6.506, 19.919], [9.56, 4.675, 21.569], [4.311, 4.673, 21.572], [9.603, 6.419, 23.533], [7.008, 2.623, 15.981], [1.59, 8.164, 21.773], [1.522, 2.693, 18.171], [5.724, 9.92, 22.056], [9.222, 8.04, 15.861], [5.62, 2.862, 19.902], [6.84, 8.171, 21.763], [8.369, 6.272, 19.135], [6.895, 6.606, 17.374], [4.119, 8.037, 19.337], [0.301, 8.284, 14.484], [3.189, 3.162, 19.233], [2.602, 0.842, 18.43], [7.409, 7.531, 15.333], [5.812, 8.421, 13.056], [2.832, 2.749, 12.854], [3.179, 5.407, 14.035], [10.449, 7.968, 17.676], [0.962, 2.198, 14.081], [7.629, 4.796, 14.027], [4.592, 1.161, 15.145], [1.137, 9.955, 17.298], [9.252, 5.945, 16.212]]}, "run_times": ["melt and quench of 2 cells with the learned potential PET-MAD, 64 runs (160 atoms): 1,997 to 6,272 s each on 4 vCPUs (AMD EPYC, Intel Xeon).", "r²SCAN relaxation in VASP, 124 runs (160 atoms): 859 to 5,820 s each on 16 vCPUs (AMD EPYC, Intel Xeon).", "HSE06 single point in VASP, 4 runs (160 atoms): 1,174 to 1,704 s each on 16 vCPUs (AMD EPYC).", "r²SCAN relaxation in VASP, with no result as it passed its time limit: 24,004 s on 16 vCPUs (AMD EPYC)."]}